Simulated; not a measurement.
{"property": "how strain changes a point defect's energies", "host": "fluorite-type CoSi2", "formula": "CoSi2", "defect": "In on a site of Si", "symbol": "In_Si", "method": "Plane-wave PAW DFT, in a supercell of 96 sites with 6×6×6 k-points, Methfessel–Paxton smearing of 0.2 eV and the defect's own symmetry, at 0 K and without vibrations, dispersion or spin–orbit coupling. It started on that site and was rattled and relaxed, and no other site was searched. PBEsol relaxed the atoms to 0.005 eV/Å without strain, and to 0.01 at each strain of the series. r²SCAN and RPBE each moved the atoms again, without strain. Each method has its own lattice and elastic constants, and its cutoff's middle is 390 eV in PBEsol, 570 eV in r²SCAN and 390 eV in RPBE. Each relaxed cell was searched for lower electronic states of that symmetry. A strained one starts from the unstrained structure and magnetic order, so another form may come lower under strain. Dipoles come from the stress less the perfect supercell's, averaged over the defect's own symmetry.", "known_error": "On about 4×4×4 k-points the main method (PBEsol, or RPBE in Fe, Co and Ni) missed 63 measured volumes of solutes and vacancies in elemental metals by just over 25% of their mean size on average, with every clear sign right, which narrowly fails a mark that was set beforehand. It was worst in iron and for both vacancies that were checked, whose contractions came out about twice the measured ones. No compound was checked. The series' departures from straight lines depend on the k-mesh, and are unsure.", "definitions": "Strain and stress are positive in tension. The conventional cell's a lies along x and its b in the plane of x and y, and tensors are listed as xx, yy, zz, yz, xz and xy. The elastic dipole is minus the formation energy's slope in the strain, with the atoms' chemical potentials fixed. The relaxation volume is that energy's slope in the pressure, where 1 Å³ is 6.24 meV/GPa. It's the crystal's change of volume at a fixed number of sites. An atom's listed neighbours are only its nearest, and may leave out bonds that are over about a tenth longer. Under biaxial strain the crystal is a film on the named plane with a free face, and under uniaxial stress a bar along the named direction with free sides, both by linear elasticity.", "notes": [], "host_crystal": {"space_group": "Fm-3m", "a_b_c_Å": {"PBEsol": [5.312, 5.312, 5.312], "r²SCAN": [5.315, 5.315, 5.315], "RPBE": [5.391, 5.391, 5.391]}, "volume_per_atom_Å3": {"PBEsol": 12.49, "r²SCAN": 12.51, "RPBE": 13.05}, "bulk_modulus_GPa": {"PBEsol": 194, "r²SCAN": 197, "RPBE": 171}, "elastic_constants_in_PBEsol_GPa": {"C11": 263, "C12": 160, "C44": 96}}, "structure_in_PBEsol": {"point_group_within_0.04_Å": "-43m", "in_words": "One In has 4 Co at 2.45 Å and 6 Si at 2.72 Å, and lies on a site of Si, which in the perfect crystal has 4 neighbours at a mean 2.30 Å.", "nearest_atoms_Å": ["In 0.00 0.00 0.00", "Co -1.41 -1.41 -1.41", "Co -1.41 1.41 1.41", "Co 1.41 1.41 -1.41", "Co 1.41 -1.41 1.41", "Si 0.00 0.00 -2.72", "Si 0.00 -2.72 0.00", "Si 0.00 2.72 0.00", "Si 2.72 0.00 0.00", "Si 0.00 0.00 2.72", "Si -2.72 0.00 0.00"]}, "Bader_charges_and_volumes_in_PBEsol": "In +0.47 e and 15.3 Å³; the perfect host's Co -1.17 e and 13.5 Å³; the perfect host's Si +0.58 e and 12.0 Å³", "elastic_dipole_eV": {"PBEsol": [12.3, 12.3, 12.3, 0.0, 0.0, 0.0], "r²SCAN": [13.1, 13.1, 13.1, 0.0, 0.0, 0.0], "RPBE": [12.3, 12.3, 12.3, 0.0, 0.0, 0.0]}, "relaxation_volume_Å3": {"PBEsol": 10.2, "r²SCAN": 10.6, "RPBE": 11.6}, "slopes_of_the_formation_energy": {"meV_per_%_of_biaxial_strain": {"(0 0 1)": {"PBEsol": -96, "r²SCAN": -104, "RPBE": -92}}, "meV_per_%_of_strain_under_uniaxial_stress": {"[1 0 0]": {"PBEsol": -30, "r²SCAN": -33, "RPBE": -28}}}, "agreement_of_the_methods": "Each of the defect's volumes and slopes has 3 methods. Of the 3 that aren't close to zero, they agree on every sign, and their range is a median 12% of the largest size.", "series_in_PBEsol": {"hydrostatic_pressure": {"volume_change_%": [-1.5, 0.0, 1.5], "pressure_GPa": [3.02, 0.0, -2.81], "defect": {"change_in_formation_energy_meV": [188, 0, -182], "mean_distance_from_In_to_its_4_nearest_Co_Å": [2.435, 2.449, 2.463]}}, "biaxial_strain_on_(0 0 1)": {"strain_%": [-2.0, -1.0, 0.0, 1.0, 2.0], "stress_GPa": [-4.57, -2.27, 0.0, 2.28, 4.63], "volume_change_per_unit_strain": 0.78, "defect": {"change_in_formation_energy_meV": [199, 98, 0, -93, -180], "mean_distance_from_In_to_its_4_nearest_Co_Å": [2.436, 2.442, 2.449, 2.457, 2.465]}}, "uniaxial_stress_along_[1 0 0]": {"strain_%": [-1.0, 0.0, 1.0], "stress_GPa": [-1.47, 0.0, 1.36], "volume_change_per_unit_strain": 0.24, "defect": {"change_in_formation_energy_meV": [31, 0, -29], "mean_distance_from_In_to_its_4_nearest_Co_Å": [2.446, 2.449, 2.451]}}}, "run_times": ["PBEsol relaxation, in the DFT code (96 atoms): 19 s on 16 vCPUs (AMD EPYC).", "PBEsol relaxation and search for lower states of the perfect supercell, in the DFT code (96 atoms): 55 s on 16 vCPUs (AMD EPYC).", "PBEsol relaxation and search for lower states, in the DFT code (96 atoms): 262 s on 16 vCPUs (Intel Xeon).", "PBEsol relaxations and searches for lower states under strain of the perfect supercell, in the DFT code, 3 runs (96 atoms): 101 to 382 s each on 16 vCPUs (AMD EPYC).", "PBEsol relaxations and searches for lower states under strain, in the DFT code, 3 runs (96 atoms): 312 to 619 s each on 16 vCPUs (AMD EPYC, Intel Xeon).", "r²SCAN relaxation and search for lower states of the perfect supercell, in the DFT code (96 atoms): 144 s on 16 vCPUs (AMD EPYC).", "r²SCAN relaxation and search for lower states, in the DFT code (96 atoms): 299 s on 16 vCPUs (AMD EPYC).", "RPBE relaxation and search for lower states of the perfect supercell, in the DFT code (96 atoms): 84 s on 16 vCPUs (AMD EPYC).", "RPBE relaxation and search for lower states, in the DFT code (96 atoms): 140 s on 16 vCPUs (AMD EPYC)."]}